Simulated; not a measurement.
{"formula": "BaSrCo2O6", "space_group": "P-6m2", "property": "electric field gradients and quadrupole couplings", "method": {"name": "r²SCAN+U (U = 2.3 eV on Co)", "program": "dft", "known_error": "In our tests on 74 crystals, none a known magnet or with a U, 83 quadrupole couplings lay typically 10% from the measured ones, but small ones can be far off, and in four salts with nearly degenerate d orbitals Fe's Mössbauer splittings were mostly 1.6 to 3 times too large."}, "notes": ["The gradients are for atoms at rest. Vzz is the tensor's principal value of largest size. A coupling is the size of eQVzz/h, for the isotope's tabulated quadrupole moment Q (Stone, IAEA, INDC(NDS)-0833, 2021). A site's number counts its element's sites in the structure's order.", "The remaining notes are on the crystal's structure and ground state.", "In our tests on oxides, the gap in r²SCAN with a U missed measured ones by 0.5 eV on average, and was about as often too wide as too narrow.", "r²SCAN+U can choose the wrong magnetic order, or give one to a crystal that really has none."], "caution": "Some of these results are doubtful; see the notes after them.", "values": {"sites": {"Ba": {"Vzz_1e21_V_per_m2": 13.3, "asymmetry": 0.23, "isotope": "137Ba", "quadrupole_coupling_size_MHz": 75.9, "highest_NQR_line_MHz": 38.3}, "Sr": {"Vzz_1e21_V_per_m2": 5.83, "asymmetry": 0.15, "isotope": "87Sr", "quadrupole_coupling_size_MHz": 43.0, "highest_NQR_line_MHz": 7.15}, "Co": {"Vzz_1e21_V_per_m2": -12.8, "asymmetry": 0.89, "Vzz_axis": "at right angles to c", "isotope": "59Co", "quadrupole_coupling_size_MHz": 130, "highest_NQR_line_MHz": 25.6}, "O1": {"Vzz_1e21_V_per_m2": -13.2, "asymmetry": 0.2, "isotope": "17O", "quadrupole_coupling_size_MHz": 8.15, "highest_NQR_line_MHz": 2.43}, "O2": {"Vzz_1e21_V_per_m2": -11.7, "asymmetry": 0.23, "isotope": "17O", "quadrupole_coupling_size_MHz": 7.25, "highest_NQR_line_MHz": 2.15}}}, "structure": {"cell": {"a": 5.547, "c": 4.736}, "sites": [["Ba", "1a", 0, 0, 0], ["Sr", "1d", "1/3", "2/3", 0.5], ["Co", "2i", "2/3", "1/3", 0.2496], ["O", "3j", 0.5153, 0.4847, 0], ["O", "3k", 0.8172, 0.1828, 0.5]], "relaxed_in": "r²SCAN+U (U = 2.3 eV on Co)", "starting_structure": "a calculated one from the Materials Project"}, "ground_state": {"method": "r²SCAN+U", "program": "dft", "energy_above_hull_meV_per_atom": 21, "magnetic_order": "ferromagnetic", "kind_of_order_is_decided_in_this_method": false}, "notes_on_the_results": {"notes": ["By Löwdin's projections, Co's d orbitals hold 7.13 electrons, and dxy + dx²−y² − (dxz + dyz)/2 − dz² is −0.43, with z along the axis of Vzz. These counts move charge from anions to cations, so they compare only between sites with like neighbours, and to about 0.03 electron. A positive imbalance makes Vzz more positive, but uneven p orbitals, which aren't counted, often outweigh it.", "The gradients are those of the magnetic state, whose order, uneven filling of the orbitals or slight distortion can give a site a gradient or an asymmetry that the structure's symmetry forbids. Where it makes a site's atoms differ, the largest is given. Vzz runs from −13.2 to −10.0 at O1 and from −11.7 to −9.1 at O2. An NQR line leaves out the hyperfine field of that order, which would split it.", "Where the asymmetry is near 1, Vzz's sign and axis say little.", "The remaining notes are on the crystal's structure and ground state.", "The magnetic order is undecided, since the lowest states are too close to rank with confidence.", "The electrons with a U may settle in several states, and this is the lowest that a search found in this cell."]}, "run_times": {"this_property": ["r²SCAN+U single point with electric field gradients (10 atoms, 300 k-points, spin-polarised): 77 s on 4 vCPUs (AMD EPYC).", "r²SCAN+U single point (10 atoms, 300 k-points, spin-polarised): 98 s on 4 vCPUs (AMD EPYC).", "Together these used 12 vCPU-minutes."]}}